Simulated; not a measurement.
{"formula": "HfVSe4", "space_group": "P2/m", "property": "band gap", "method": {"name": "HSE06, without phonons or spin–orbit coupling", "program": "dft", "known_error": "In our tests HSE06 left no gap in two magnets that are measured to have one of about 1 eV or more."}, "notes": ["The calculation keeps the crystal's symmetry, so it could miss a gap that needs orbitals or charges to order, or atoms to pair.", "The remaining notes are on the crystal's structure and ground state.", "Without a U, r²SCAN+rVV10 can turn an insulating sulfide or selenide with moments into a metal, as r²SCAN did GaV₄S₈ in our tests, though most such metals had no gap in HSE06 either.", "r²SCAN+rVV10 can give a metal moments that are too large, or that the real one lacks, and can choose the wrong order."], "caution": "The crystal's structure or ground state is in some doubt; see the notes after the results.", "structure": {"cell": {"a": 6.21, "b": 3.586, "c": 6.653, "beta": 107.66}, "sites": [["Hf", "1a", 0, 0, 0], ["V", "1e", 0.5, 0.5, 0], ["Se", "2m", 0.2697, 0, 0.7601], ["Se", "2n", 0.2571, 0.5, 0.251]], "relaxed_in": "r²SCAN+rVV10", "starting_structure": "a calculated one from the Alexandria database"}, "values": {"band_gap_eV": 0.0}, "ground_state": {"method": "r²SCAN+rVV10", "program": "dft", "energy_above_hull_meV_per_atom": 62, "band_gap_eV": 0.0, "band_gap_with_spin_orbit_eV": 0.0, "magnetic_order": "ferromagnetic", "kind_of_order_is_decided_in_this_method": false}, "notes_on_the_results": {"notes": ["Neither spin has a gap at the Fermi level in HSE06.", "The remaining notes are on the crystal's structure and ground state.", "The magnetic order is undecided, since the lowest states are too close to rank with confidence."]}, "run_times": {"this_property": ["HSE06 single point with band energies, 2 runs (6 atoms, 120 k-points, bands at 8 k-points, spin-polarised): 48 to 54 s each on 16 vCPUs (AMD EPYC).", "PBEsol+U single point, 6 runs (6 atoms, 16 k-points, spin-polarised): 5 to 7 s each on 4 vCPUs (Intel Xeon), summing to 38 s.", "PBEsol+U search for the lowest filling of the orbitals (6 atoms, 16 k-points, spin-polarised, light settings): 37 s on 4 vCPUs (Intel Xeon).", "Together these used 32 vCPU-minutes."]}}